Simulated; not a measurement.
{"formula": "AgAu2", "space_group": "I4_1/amd", "property": "plasma frequency and Fermi velocity", "method": {"name": "r²SCAN", "program": "The DFT code and BoltzTraP2 26.3.1", "known_error": "In our tests on 28 metals, its plasma frequencies missed the measured ones by 13% in the median and were mostly too high, most of all in the magnets Fe and FeSn, at 1.7 and 2.6 times the measured."}, "notes": ["BoltzTraP2 interpolated the bands from 1872 irreducible k-points. The sums over the Fermi surface are at 300 K, without spin–orbit coupling. The plasma frequency is Drude's, unscreened. All electrons are taken to have one mean free path λ, which isn't calculated. Correlations that make electrons heavier are left out."], "values": {"plasma_frequency_eV": 7.81, "rms_fermi_velocity_1e5_m_per_s": 12.5, "resistivity_times_mean_free_path_1e-16_ohm_m2": 10.5, "lowest_plasma_frequency_eV": 7.72, "highest_plasma_frequency_eV": 7.97, "resistivity_times_mean_free_path_along_best_axis_1e-16_ohm_m2": 9.93, "resistivity_times_mean_free_path_along_worst_axis_1e-16_ohm_m2": 10.8}, "structure": {"origin_choice": 2, "cell": {"a": 4.125, "c": 24.537}, "sites": [["Ag", "8e", 0, 0.25, 0.2914], ["Au", "8e", 0, 0.25, 0.1245], ["Au", "8e", 0, 0.25, 0.7915]], "relaxed_in": "r²SCAN", "starting_structure": "a calculated one from the Alexandria database"}, "ground_state": {"method": "r²SCAN", "program": "dft", "energy_above_hull_meV_per_atom": 1, "magnetic_order": "none"}, "notes_on_the_results": {"notes": ["The plasma frequency is 7.72 eV in the ab plane and 7.97 along c, with a root mean square of 7.81. On their own k-mesh, these sums have 0.26 states per eV and atom at the Fermi level.", "The resistivity times λ is 10.8 × 10⁻¹⁶ Ω m² in the ab plane and 9.93 along c, with a harmonic mean of 10.5."]}, "run_times": {"this_property": ["r²SCAN single point with band energies (12 atoms, 200 k-points, bands at 51 k-points): 37 s on 4 vCPUs (Intel Xeon).", "r²SCAN single point with band energies, 10 runs (12 atoms, 200 k-points): from 11 s (bands at 273 k-points) to 54 s (bands at 624 k-points) on 16 vCPUs, summing to 4.6 min.", "BoltzTraP2, band interpolation and Boltzmann transport, 5 runs (12 atoms, 9 bands): from 12 s (51 irreducible k-points) to 38 s (1,872 irreducible k-points) on 4 vCPUs (AMD EPYC), summing to 91 s.", "Together these used 82 vCPU-minutes."]}}